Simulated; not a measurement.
{"formula": "CsCaPdF6", "space_group": "Imma", "property": "orbital make-up of the electronic states", "method": {"name": "r²SCAN, with Löwdin's projections of the states", "program": "our DFT code", "known_error": "In our tests on 61 crystals, our DFT code and VASP agreed within 0.05 eV on a centre and 1 point on a share nine times in ten, but another choice of orbitals often changes a share by 10 to 60% of itself, and typically moves a centre by 0.1 eV, or by 0.3 for an early metal's d and 0.7 for a metal's p."}, "notes": ["Our DFT code projects the states on free atoms' orbitals, made orthogonal by Löwdin's method, and our own script averages over energy, so counts and shares are approximate.", "A shell's centre is the mean energy of the middle 80% of its filled states, over all its element's atoms, and its marks are the means around their 10% and 90% points. Its count includes its share of the bonds, so a formally empty shell has one too.", "What a shell has below the lowest energy that is counted, as in the 2s bands of N, O and F, is left out, so its count can be short.", "Energies are from the valence-band top, and states are counted down to −12 eV, or −17 for Cs 5p. A shell may have gaps between its marks, so its centre is a mean and needn't be a level. Weight in a distant band can pull a mark far out, and the centre too.", "The shares of the highest filled and the lowest empty state are means over any states that are degenerate with them. Those within 0.3 eV can differ, since a flatter band nearby can outweigh that state.", "The rest of the states lies in shells that aren't named, such as most elements' outer s, or in no orbital, as between the atoms. Most metals' empty p shells aren't projected on, so their neighbours' counts and shares take in part of that weight.", "The empty d shell of Ca is projected on for the shares, and not for the counts.", "The empty d shell of Cs isn't projected on, so the other atoms' shares take in part of that weight.", "The d shell of Ca is wide enough to take in part of the neighbours' states, so its weight in the filled states can be too high.", "These states are calculated without spin–orbit coupling, which would split Cs 5p.", "The remaining notes are on the crystal's structure and ground state.", "r²SCAN can choose the wrong magnetic order, or give one to a crystal that really has none."], "caution": "The crystal's structure or ground state is in some doubt; see the notes after the results.", "values": {"filled_shells": {"Cs 5p": {"electrons_per_atom": 6.0, "centre_eV": -6.3, "lower_mark_eV": -6.7, "upper_mark_eV": -4.9}, "Pd 4d": {"electrons_per_atom": 7.9, "centre_eV": -3.01, "lower_mark_eV": -6.2, "upper_mark_eV": -0.8}, "F 2p": {"electrons_per_atom": 5.7, "centre_eV": -3.65, "lower_mark_eV": -5.7, "upper_mark_eV": -2.1}}, "shares_within_0.3_eV_of_the_valence_band_top_percent": {"Pd 4d": 56, "F 2p": 38, "Ca 3d": 1, "the rest": 6}, "shares_within_0.3_eV_of_the_conduction_band_bottom_percent": {"Pd 4d": 58, "F 2p": 37, "Ca 3d": 1, "the rest": 5}, "shares_of_the_highest_filled_state_percent": {"Pd 4d": 53, "F 2p": 43, "the rest": 4}, "shares_of_the_lowest_empty_state_percent": {"Pd 4d": 61, "F 2p": 33, "Ca 3d": 1, "the rest": 5}}, "structure": {"cell": {"a": 7.6, "b": 8.004, "c": 10.204}, "sites": [["Cs", "4e", 0, 0.25, 0.6491], ["Ca", "4c", 0.25, 0.25, 0.25], ["Pd", "4a", 0, 0, 0], ["F", "4e", 0, 0.25, 0.3584], ["F", "4e", 0, 0.25, 1.0728], ["F", "16j", 0.1827, -0.0125, 0.1349]], "relaxed_in": "r²SCAN", "starting_structure": "a calculated one from the Alexandria database"}, "ground_state": {"method": "r²SCAN", "program": "our DFT code", "energy_above_hull_meV_per_atom": 53, "magnetic_order": "antiferromagnetic"}, "notes_on_the_results": {"notes": ["The highest energy at which Cs 5p holds most of the states is −6.22 eV, with no empty range between that and the next filled states.", "The remaining notes are on the crystal's structure and ground state.", "The crystal's relaxation moved far from the starting structure.", "Without a U, the gap in r²SCAN of a compound with moments on an open d shell can be several times too narrow."]}, "run_times": {"this_property": ["Our DFT code, r²SCAN single point with density of states, 2 runs (18 atoms, 5×5×5 k-mesh, 10×10×10 k-mesh for the density of states, spin-polarised): 2.8 to 3.0 min each on 16 vCPUs (Intel Xeon).", "Of these, the runs added for the analysis of the shells (methods run: r²SCAN) used 48 vCPU-minutes.", "Of these, the runs added for the analysis of the band edges (methods run: r²SCAN) used 44 vCPU-minutes.", "A calculation may also rest on runs that weren't added for it."]}}